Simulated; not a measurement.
{"formula": "CaCd2P2", "space_group": "P-3m1", "property": "effective masses", "method": {"name": "r²SCAN without spin–orbit coupling or phonons, as the bare bands' conductivity masses, averaged over each edge's carriers at 300 K", "program": "The DFT code and BoltzTraP2 26.3.1", "known_error": "In our tests against HSE06 with spin–orbit coupling, r²SCAN's mean masses were 8% off for the electrons of 12 semiconductors and 13% off for the holes of nine, which were mostly too light."}, "notes": ["A carrier's mass is the harmonic mean over directions.", "The distance to the next band is the least at one k-point, among the states within 0.1 eV of the edge.", "Spin–orbit coupling splits a degenerate valence top, and can make the holes' density-of-states mass lighter.", "The remaining notes are on the crystal's structure and ground state.", "The gap in r²SCAN is typically 20 to 30% too narrow, by our tests."], "structure": {"cell": {"a": 4.288, "c": 7.043}, "sites": [["Ca", "1a", 0, 0, 0], ["Cd", "2d", "1/3", "2/3", 0.3617], ["P", "2d", "1/3", "2/3", 0.7592]], "relaxed_in": "r²SCAN", "starting_structure": "a measured one from the Crystallography Open Database"}, "values": {"electron_mass_mₑ": 0.18, "electron_masses_by_direction_mₑ": {"in the ab plane": 0.15, "along c": 0.4}, "electron_density_of_states_mass_mₑ": 0.18, "effective_density_of_conduction_states_at_300_K_per_cm3": 1.9e+18, "conduction_bottom_at": "Γ", "distance_to_the_next_conduction_band_eV": 0.09, "hole_mass_mₑ": 0.48, "hole_masses_by_direction_mₑ": {"in the ab plane": 0.45, "along c": 0.58}, "hole_density_of_states_mass_mₑ": 0.92, "effective_density_of_valence_states_at_300_K_per_cm3": 2.2e+19, "valence_top_at": "Γ", "distance_to_the_next_valence_band_eV": 0.0}, "ground_state": {"method": "r²SCAN", "program": "dft", "energy_above_hull_meV_per_atom": 0, "magnetic_order": "none"}, "notes_on_the_results": {"notes": ["Two bands meet at the valence top."]}, "run_times": {"this_property": ["r²SCAN single point with band energies, 7 runs (5 atoms, 108 k-points): from 7 s (bands at 1 k-point) to 16 s (bands at 134 k-points) on 4 vCPUs (AMD EPYC), summing to 82 s.", "BoltzTraP2, band interpolation and Boltzmann transport (5 atoms, 5 bands, 620 irreducible k-points): 57 s on 4 vCPUs (AMD EPYC).", "Together these used 9.3 vCPU-minutes."]}}